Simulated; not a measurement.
{"material": "amorphous SnSrO₃ on GaN", "family": "amorphous insulators on GaN and silicon carbide", "design": {"channel": "GaN", "host": "Sr", "guest": "Sn", "share": 0.5, "nitrogen": 0}, "what": "one cell of amorphous SnSrO₃", "formula": "Sn21Sr21O63", "method": "Quenched from the melt with the learned potential PET-MAD, which also gave the vibrations, and relaxed with its cell in r²SCAN (our DFT code). The gap with vibrations is from one snapshot, so its difference from the gap at rest is noisy. A gap is at Γ. It passes over one filled level for every 20 anions, and up to as many empty ones that are spread over fewer than ten atoms. The optical permittivity is from r²SCAN in VASP.", "check_against_measurements": {"summary": "Barriers for holes were compared with 18 photoemission values from three groups, mostly of simple oxides on GaN. A change of insulator within one group's values was 0.63 eV off, against 1.03 eV for predicting no change, but among the metal oxides alone it was hardly better than predicting no change. Barriers for electrons failed the same check (1.6 eV off, no better than no change), and oxynitrides, the interface's own dipole and the other properties are unchecked.", "properties": {"barrier for holes": {"bar": "missed, with an error in a change of 0.63 eV, where 0.5 was allowed and predicting no change gives 1.03", "least_change_taken_as_resolved": "0.65 eV"}}, "failed": {"barrier for electrons": "an error in a change of 1.63 eV, against a bar of 0.50 and 1.60 for predicting no change"}}, "known_limit": "Against 12 measured cases on GaN and SiC, ten of this method's conduction edges were within about 0.8 eV, as often high as low. MgO's was about 3 eV too low, and that of an oxide of Al and Ti 1.5 eV too high. So a change in the barrier for electrons between insulators was no better than predicting none.", "caveats": ["By our own rule, a cell is partly crystallised if its cations' strongest Bragg peak is over half a perfect crystal's. Glassy ones have 0.15 to 0.4 of it, and some lie between.", "The hybrid's gaps of these glasses can miss those of real films by about 2 eV either way. Silica's is 9.9 eV against a measured 8.9 (Afanas'ev and Stesmans, 2000), and MgO's barriers on GaN are 2.3 eV for holes and 0.1 for electrons, against a measured 1.2 and 2.8 (Supardan and colleagues, 2019)."], "quench_ps": 13.8, "partly_crystallised": false, "density_g_cm3": 5.058, "optical_permittivity_zz": 3.319, "gap_ev": {"r2scan": 2.228, "hse06": 3.226, "dielectric_dependent_pbe0": 4.417, "dielectric_dependent_pbe0_with_vibrations": 4.198}, "cations": {"Sn": {"anions_around": 5.333, "median_bond_angstrom": 2.048}, "Sr": {"anions_around": 6.19, "median_bond_angstrom": 2.545}}, "largest_force_left_ev_angstrom": 0.047, "structure_from_learned_potential": {"lattice_angstrom": [[12.068, 0.0, 0.0], [0.0, 12.068, 0.0], [0.0, 0.0, 12.068]], "sites_fractional": [["O", 0.1149, 0.5291, 0.8542], ["O", 0.5164, 0.6847, 0.4006], ["O", 0.8558, 0.8458, 0.284], ["O", 0.5121, 0.2423, 0.2026], ["O", 0.8963, 0.4636, 0.1629], ["O", 0.7395, 0.8922, 0.0683], ["Sr", 0.2482, 0.7157, 0.7452], ["Sr", 0.1972, 0.5221, 0.5055], ["Sr", 0.7845, 0.2668, 0.7749], ["O", 0.4921, 0.9735, 0.9917], ["Sn", 0.7409, 0.4562, 0.2288], ["O", 0.6034, 0.8191, 0.5888], ["O", 0.1072, 0.9547, 0.1912], ["Sr", 0.8722, 0.552, 0.5256], ["Sr", 0.6498, 0.3639, 0.5161], ["O", 0.0983, 0.6947, 0.1427], ["Sn", 0.519, 0.2326, 0.8118], ["Sr", 0.6813, 0.7745, 0.7803], ["O", 0.6197, 0.8685, 0.2496], ["O", 0.8646, 0.092, 0.1745], ["Sn", 0.9846, 0.455, 0.3048], ["Sn", 0.6126, 0.2398, 0.0727], ["Sn", 0.1391, 0.1501, 0.9063], ["O", 0.0943, 0.1207, 0.7525], ["O", 0.3014, 0.3596, 0.4322], ["O", 0.8247, 0.419, 0.3682], ["Sn", 0.4528, 0.8859, 0.6323], ["O", 0.4348, 0.0935, 0.7774], ["O", 0.869, 0.6188, 0.7915], ["O", 0.8636, 0.1278, 0.6597], ["Sn", 0.2123, 0.5921, 0.1989], ["O", 0.6103, 0.2115, 0.6703], ["O", 0.3768, 0.4881, 0.8791], ["O", 0.0258, 0.0237, 0.9707], ["Sr", 0.3408, 0.3793, 0.0546], ["O", 0.3033, 0.5301, 0.6798], ["Sn", 0.7655, 0.9727, 0.2331], ["O", 0.2492, 0.6503, 0.3446], ["O", 0.6859, 0.3875, 0.0868], ["Sn", 0.9597, 0.7351, 0.7172], ["O", 0.16, 0.896, 0.4316], ["O", 0.2615, 0.0478, 0.9524], ["O", 0.1133, 0.3844, 0.6836], ["Sr", 0.7132, 0.7913, 0.4174], ["Sn", 0.5181, 0.5849, 0.2739], ["Sn", 0.4341, 0.3341, 0.3215], ["Sn", 0.467, 0.4764, 0.7346], ["O", 0.339, 0.9962, 0.2797], ["O", 0.3886, 0.7389, 0.5795], ["O", 0.4567, 0.9975, 0.5143], ["Sr", 0.7022, 0.0362, 0.5981], ["O", 0.6851, 0.617, 0.2201], ["Sn", 0.6534, 0.0047, 0.9724], ["Sr", 0.4298, 0.6682, 0.9631], ["O", 0.0546, 0.3529, 0.4186], ["O", 0.0062, 0.5931, 0.3846], ["O", 0.198, 0.1406, 0.4614], ["O", 0.4998, 0.8634, 0.7888], ["O", 0.0782, 0.2183, 0.0501], ["O", 0.6432, 0.6881, 0.9777], ["O", 0.2813, 0.5643, 0.0586], ["O", 0.717, 0.0184, 0.3891], ["Sr", 0.0463, 0.4212, 0.0209], ["Sn", 0.5416, 0.6504, 0.5681], ["O", 0.7262, 0.9648, 0.8336], ["O", 0.3021, 0.923, 0.7041], ["O", 0.6975, 0.6147, 0.5287], ["O", 0.9028, 0.4023, 0.882], ["Sr", 0.3841, 0.1831, 0.5788], ["O", 0.3966, 0.4771, 0.2396], ["Sn", 0.3787, 0.9569, 0.8624], ["Sr", 0.5321, 0.0638, 0.3367], ["O", 0.3888, 0.3216, 0.7324], ["Sr", 0.1413, 0.9762, 0.6184], ["O", 0.5983, 0.3912, 0.8128], ["O", 0.4839, 0.6981, 0.1579], ["O", 0.8815, 0.3992, 0.6469], ["Sr", 0.0102, 0.2413, 0.5913], ["Sr", 0.9193, 0.9969, 0.7974], ["O", 0.8568, 0.8418, 0.6533], ["O", 0.3044, 0.8148, 0.9165], ["Sn", 0.238, 0.4227, 0.7914], ["O", 0.5098, 0.2431, 0.4344], ["Sr", 0.1322, 0.8443, 0.008], ["O", 0.3033, 0.2545, 0.2341], ["O", 0.5956, 0.4392, 0.3207], ["O", 0.6435, 0.0829, 0.1289], ["O", 0.2075, 0.3071, 0.9078], ["O", 0.5421, 0.6263, 0.743], ["Sn", 0.1862, 0.0228, 0.3318], ["Sn", 0.0184, 0.0855, 0.13], ["Sr", 0.3583, 0.8115, 0.3788], ["Sn", 0.9845, 0.4784, 0.7569], ["O", 0.0726, 0.8333, 0.7798], ["Sn", 0.6414, 0.7615, 0.1239], ["Sr", 0.3762, 0.0965, 0.1094], ["O", 0.6695, 0.174, 0.9247], ["O", 0.0411, 0.6143, 0.6394], ["O", 0.133, 0.4377, 0.2222], ["Sr", 0.0353, 0.7796, 0.3086], ["Sn", 0.1838, 0.2765, 0.3465], ["O", 0.4732, 0.2473, 0.9773], ["Sr", 0.7304, 0.5127, 0.9174], ["O", 0.5033, 0.4848, 0.5698], ["O", 0.0904, 0.1533, 0.2742]]}, "structure_after_r2scan": {"lattice_angstrom": [[12.111, -0.107, -0.041], [-0.107, 12.045, 0.239], [-0.041, 0.239, 12.027]], "sites_fractional": [["O", 0.1178, 0.5279, 0.8503], ["O", 0.5179, 0.6836, 0.3994], ["O", 0.8605, 0.8533, 0.2854], ["O", 0.5096, 0.2414, 0.2032], ["O", 0.8958, 0.4656, 0.1621], ["O", 0.7408, 0.8962, 0.0645], ["Sr", 0.2419, 0.7114, 0.745], ["Sr", 0.2007, 0.5184, 0.5012], ["Sr", 0.7818, 0.2695, 0.7763], ["O", 0.4897, 0.9684, 0.9934], ["Sn", 0.7413, 0.4579, 0.2288], ["O", 0.6028, 0.8201, 0.5908], ["O", 0.1152, 0.9551, 0.1906], ["Sr", 0.8735, 0.5565, 0.5198], ["Sr", 0.6477, 0.3681, 0.5188], ["O", 0.1003, 0.6959, 0.1414], ["Sn", 0.517, 0.2348, 0.8141], ["Sr", 0.6804, 0.7782, 0.7836], ["O", 0.6249, 0.8643, 0.2482], ["O", 0.8648, 0.0941, 0.1661], ["Sn", 0.9843, 0.4519, 0.3046], ["Sn", 0.6098, 0.2395, 0.0741], ["Sn", 0.1386, 0.1466, 0.9063], ["O", 0.0929, 0.1206, 0.752], ["O", 0.3003, 0.3561, 0.4297], ["O", 0.8252, 0.4206, 0.3697], ["Sn", 0.4528, 0.8833, 0.6331], ["O", 0.4352, 0.0941, 0.7813], ["O", 0.8725, 0.6184, 0.7973], ["O", 0.8568, 0.1332, 0.6631], ["Sn", 0.2125, 0.5904, 0.1944], ["O", 0.6073, 0.2181, 0.6727], ["O", 0.3757, 0.4883, 0.8778], ["O", 0.0229, 0.0238, 0.972], ["Sr", 0.3401, 0.3774, 0.0542], ["O", 0.3037, 0.5323, 0.6762], ["Sn", 0.764, 0.9755, 0.2307], ["O", 0.2572, 0.6442, 0.338], ["O", 0.6864, 0.3861, 0.0894], ["Sn", 0.956, 0.738, 0.7169], ["O", 0.1597, 0.8898, 0.4348], ["O", 0.2588, 0.0405, 0.9499], ["O", 0.111, 0.3889, 0.6811], ["Sr", 0.7179, 0.8019, 0.4237], ["Sn", 0.5206, 0.5851, 0.2752], ["Sn", 0.4317, 0.3312, 0.3198], ["Sn", 0.4665, 0.4774, 0.7356], ["O", 0.3415, 0.9952, 0.286], ["O", 0.3896, 0.7394, 0.5772], ["O", 0.4725, 0.0075, 0.5253], ["Sr", 0.6923, 0.0427, 0.6025], ["O", 0.6886, 0.6181, 0.2186], ["Sn", 0.6491, 0.0075, 0.9716], ["Sr", 0.4318, 0.6679, 0.9601], ["O", 0.0531, 0.3444, 0.4168], ["O", 0.0149, 0.5874, 0.3823], ["O", 0.202, 0.1342, 0.4627], ["O", 0.4968, 0.8597, 0.7921], ["O", 0.0849, 0.2144, 0.0511], ["O", 0.647, 0.6883, 0.9781], ["O", 0.2768, 0.5609, 0.0541], ["O", 0.7184, 0.0193, 0.3863], ["Sr", 0.0474, 0.4168, 0.0211], ["Sn", 0.5447, 0.6529, 0.5686], ["O", 0.719, 0.9726, 0.8312], ["O", 0.3033, 0.9238, 0.7], ["O", 0.7006, 0.62, 0.5312], ["O", 0.9047, 0.399, 0.8821], ["Sr", 0.3846, 0.1822, 0.5821], ["O", 0.4008, 0.4763, 0.2358], ["Sn", 0.3773, 0.9535, 0.8611], ["Sr", 0.534, 0.0675, 0.3399], ["O", 0.3873, 0.3223, 0.733], ["Sr", 0.1401, 0.9774, 0.6178], ["O", 0.5968, 0.3926, 0.8163], ["O", 0.487, 0.6981, 0.1545], ["O", 0.8809, 0.4035, 0.6463], ["Sr", 0.0061, 0.2437, 0.595], ["Sr", 0.9149, 0.9977, 0.7987], ["O", 0.8526, 0.8465, 0.6578], ["O", 0.3011, 0.8103, 0.9145], ["Sn", 0.2375, 0.4223, 0.7885], ["O", 0.5099, 0.244, 0.436], ["Sr", 0.1317, 0.8461, 0.0036], ["O", 0.3007, 0.2508, 0.2347], ["O", 0.5981, 0.4391, 0.3203], ["O", 0.6404, 0.0817, 0.1306], ["O", 0.2084, 0.3031, 0.9053], ["O", 0.5447, 0.6264, 0.743], ["Sn", 0.1887, 0.0201, 0.3345], ["Sn", 0.0197, 0.0821, 0.1322], ["Sr", 0.3579, 0.8058, 0.3776], ["Sn", 0.9849, 0.4802, 0.7553], ["O", 0.0703, 0.8344, 0.7793], ["Sn", 0.6445, 0.7621, 0.1223], ["Sr", 0.3729, 0.0903, 0.1078], ["O", 0.666, 0.1776, 0.9271], ["O", 0.0358, 0.6222, 0.6374], ["O", 0.1312, 0.435, 0.2221], ["Sr", 0.0365, 0.7785, 0.3049], ["Sn", 0.1817, 0.2725, 0.346], ["O", 0.4701, 0.2449, 0.9792], ["Sr", 0.7328, 0.5128, 0.9184], ["O", 0.504, 0.4879, 0.5713], ["O", 0.0866, 0.1473, 0.279]]}, "run_times": ["r²SCAN and HSE06 on the channel's crystal in our DFT code (4 atoms): 11 s on 16 vCPUs (Intel Xeon).", "melt, quench and vibrations of the glass with PET-MAD, 6 runs (105 atoms): 1,059 to 1,743 s each on 4 vCPUs (AMD EPYC, Intel Xeon).", "r²SCAN relaxation of the glass in our DFT code, 6 runs (105 atoms): 160 to 940 s each on 16 vCPUs (AMD EPYC, Intel Xeon).", "levels of the glass in our DFT code, once with HSE06 and twice with dielectric-dependent PBE0, 6 runs (105 atoms): 333 to 503 s each on 16 vCPUs (AMD EPYC).", "melt and quench of the insulator on the channel with PET-MAD, 10 runs (287 atoms): 869 to 1,868 s each on 16 vCPUs (AMD EPYC, Intel Xeon).", "r²SCAN relaxation of the stack in our DFT code, 10 runs (377 atoms): 442 to 875 s each on 16 vCPUs (AMD EPYC, Intel Xeon)."]}